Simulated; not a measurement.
{"formula": "Zr2Ti", "space_group": "Cmcm", "property": "electric field gradients and quadrupole couplings", "method": {"name": "r²SCAN", "program": "dft", "known_error": "In our tests on 74 crystals, 83 quadrupole couplings of various elements lay typically 10% from the measured ones, and within 25% four times in five, though small ones can be far off."}, "notes": ["The gradients are for atoms at rest. Vzz is the tensor's principal value of largest size. A coupling is the size of eQVzz/h, for the isotope's tabulated quadrupole moment Q (Stone, IAEA, INDC(NDS)-0833, 2021)."], "caution": "Some of these results are doubtful; see the notes after them.", "structure": {"cell": {"a": 9.608, "b": 5.408, "c": 4.938}, "sites": [["Zr", "8g", 0.1585, 0.1816, 0.25], ["Ti", "4c", 0, 0.6576, 0.25]], "relaxed_in": "r²SCAN", "starting_structure": "a calculated one from the Open Quantum Materials Database"}, "values": {"sites": {"Zr": {"Vzz_1e21_V_per_m2": 5.69, "asymmetry": 0.36, "isotope": "91Zr", "quadrupole_coupling_size_MHz": 24.2, "highest_NQR_line_MHz": 7.09}, "Ti": {"Vzz_1e21_V_per_m2": -1.03, "asymmetry": 0.09, "Vzz_axis": "along b", "isotope": "49Ti", "quadrupole_coupling_size_MHz": 6.15, "highest_NQR_line_MHz": 1.32}}}, "ground_state": {"method": "r²SCAN", "program": "dft", "energy_above_hull_meV_per_atom": 43, "magnetic_order": "none"}, "notes_on_the_results": {"notes": ["At Zr, a coarser mesh of k-points may change the gradient by up to a quarter, or by 0.04 × 10²¹ V/m² where it is small."]}, "run_times": {"this_property": ["r²SCAN single point with electric field gradients, 2 runs (6 atoms): 8 s (1,584 k-points) and 13 s (2,970 k-points) on 16 vCPUs (AMD EPYC)."]}}